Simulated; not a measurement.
{"conductor": "NiAl (CsCl type)", "boundary": "Σ7 (321)[-111] symmetric tilt boundary", "disorientation_deg": 38.2, "guest": "C as an interstitial", "series": ["The resistance that guests add to the Σ7 (321)[-111] symmetric tilt boundary of NiAl (CsCl type)", "The resistance that C adds to conductors' grain boundaries"], "method": "Landauer transmission at zero bias between two semi-infinite perfect crystals, from plane-wave PAW DFT in our DFT code, in r²SCAN, PBEsol and LAK (the meta-GGA of Lebeda, Aschebrock and Kümmel), all on one structure. The junction's potential comes from a slab of 133 atoms, with about 15 Å or more of each crystal, k-points that span 38 Å or more, a Gaussian smearing of 0.1 eV and no search for lower electronic states. Each crystal's potential comes from a bulk run of its own. The plane waves fade out smoothly around 480 eV in r²SCAN, 390 eV in PBEsol and 570 eV in LAK. The conductance per area, G, is averaged over the electrons' energies at 300 K, with the atoms at rest, and is summed over 452 inequivalent k-points in r²SCAN, which the program refined. With G₁ and G₂ the perfect crystals' ballistic conductances, the specific resistance is 1/G − (1/G₁ + 1/G₂)/2, a formula that takes the arriving electrons' directions to be randomised. 1 fΩ m² is 10⁻¹⁵ Ω m². Those sizes and methods are of the cell with 3.26 guests per nm². The clean boundary has the same cutoffs, in its own repeat.", "structure_found_by": "The clean boundary is flat, ordered and at 0 K. 787 trials on interatomic potentials, ranked by the learned potential PET-MAD, proposed its forms, at the crystal's own composition. r²SCAN relaxed the best in a periodic bicrystal, whose boundaries are about 13 Å apart, and this is the lowest that ended soundly, or the simplest that ties with it. It was then set between two perfect crystals at r²SCAN's lattice, which were held at the offset of that bicrystal's grains, and r²SCAN relaxed the 20 Å between them again, in a slab with about 7 Å or more of each. At 1.09 guests per nm², a learned potential proposed the guest's sites, r²SCAN relaxed 6 of them, and the lowest sound one was taken. Each denser cell starts from that site in a smaller repeat, with no new search, so it needn't be the lowest form at its coverage, and whether it would form wasn't calculated. Every cell was relaxed as a bicrystal with guests at one of its two boundaries, whose grains could part and slide, and then between perfect crystals as the clean one was. The guests are an ordered array, and not a random one. The dilute guest had no moment over 0.1 μB, so no cell has spin.", "tests": "On 15 ordered grain boundaries in 11 conductors, 25 Å of each crystal in the slab changed the resistance by at most 0.5%. Relaxing a region about 10 Å thicker around each of those boundaries changed its resistance by at most 2%. As a second code, SIESTA with TBtrans repeated 200 of our smaller ordered boundaries in PBEsol, on the same structures and by the same formula. Of those, 95 had a guest, and 183 were drawn at random. It gave no result on 2 more. Our DFT code's whole resistance differed from SIESTA's by a median 1.3%, and by at most 20%. In seven null tests, in which the guest was the host's own atom in a shaken supercell, the resistance came within 1.5% of the clean boundary's, and our margin for a real change is twice that. Without the refined run, what the guests add in the main method moved by a median 0.2% of the clean boundary's resistance, and by at most 3%, in 51 cells of 19 cases. A null test at copper's coherent twin was then 3.6% off, so without that run the margin is 7% at a boundary that reflects under a tenth.", "lab_check": "We found no usable measurement of what a known amount of an impurity adds to a boundary's resistance. On elemental metals' clean boundaries this method missed its lab check, as in earlier studies, since real polycrystals resisted up to several times as much.", "the_dilute_site": {"about": "In r²SCAN, PBEsol and RPBE, on r²SCAN's structures, scaled to each method's lattice, at a fixed length and at 0 K. A negative energy favours the boundary over the guest's lowest such site in the bulk. In 20 tests, twice the area moved such an energy by about 0.04 eV on average (3 to 6% of the mean size), and by 0.2 eV at most. The lab check above isn't of these energies.", "sort": "an added atom", "distance_from_the_boundary's_plane_A": 0.24, "segregation_energy_eV": {"r²SCAN": -1.83, "PBEsol": -1.76, "RPBE": -1.46}}, "by_coverage": [{"guests_per_nm2": 1.09, "guests'_spacing_along_their_rows_and_between_those_A": [9.1, 10.1], "doubts": ["Some of these results are doubtful; see the notes after them."], "results": {"r²SCAN": {"specific_resistance_fOhm_m2": 0.886, "conductance_per_fOhm_m2": 0.5421, "perfect_crystal's_ballistic_conductance_per_fOhm_m2": 1.04, "percent_of_channels_reflected": 48.1, "program's_estimate_of_the_k_sum's_error_in_the_conductance_percent": 0.7}, "PBEsol": {"specific_resistance_fOhm_m2": 0.85, "conductance_per_fOhm_m2": 0.5542, "perfect_crystal's_ballistic_conductance_per_fOhm_m2": 1.05, "percent_of_channels_reflected": 47.1, "program's_estimate_of_the_k_sum's_error_in_the_conductance_percent": 0.6}, "LAK": {"specific_resistance_fOhm_m2": 0.942, "conductance_per_fOhm_m2": 0.5262, "perfect_crystal's_ballistic_conductance_per_fOhm_m2": 1.04, "percent_of_channels_reflected": 49.5, "program's_estimate_of_the_k_sum's_error_in_the_conductance_percent": 0.7}}, "clean_boundary's_specific_resistance_fOhm_m2": {"r²SCAN": 0.739, "PBEsol": 0.709, "LAK": 0.79}, "added_resistance_fOhm_m2": {"r²SCAN": 0.147, "PBEsol": 0.141, "LAK": 0.151}, "added_as_percent_of_the_clean": {"r²SCAN": 20, "PBEsol": 20, "LAK": 19}, "agreement": "All 3 methods with a value have it raise the resistance, by 19% to 20%.", "in_r²SCAN": {"guest's_neighbours_within_1.25_times_its_shortest_bonds_A": {"Ni": [1.96, 1.99, 2.07], "Al": [2.15, 2.25, 2.29, 2.31, 2.32]}, "widening_over_the_clean_boundary_A": 0.03, "grains'_slide_from_the_start_A": 0.04, "largest_change_in_a_distance_under_3.5_A_from_the_start_A": 0.06, "guest's_Bader_charge_e": -2.12}, "notes_on_the_results": {"doubts": ["In r²SCAN and PBEsol and LAK this cell or the clean one lacks the second, refined self-consistent run, so their difference is less sure."]}}, {"guests_per_nm2": 3.26, "guests'_spacing_along_their_rows_and_between_those_A": [5.0, 6.2], "doubts": ["Some of these results are doubtful; see the notes after them."], "results": {"r²SCAN": {"specific_resistance_fOhm_m2": 0.842, "conductance_per_fOhm_m2": 0.5565, "perfect_crystal's_ballistic_conductance_per_fOhm_m2": 1.05, "percent_of_channels_reflected": 46.9, "program's_estimate_of_the_k_sum's_error_in_the_conductance_percent": 0.6}, "PBEsol": {"specific_resistance_fOhm_m2": 0.818, "conductance_per_fOhm_m2": 0.5649, "perfect_crystal's_ballistic_conductance_per_fOhm_m2": 1.05, "percent_of_channels_reflected": 46.2, "program's_estimate_of_the_k_sum's_error_in_the_conductance_percent": 0.6}, "LAK": {"specific_resistance_fOhm_m2": 0.872, "conductance_per_fOhm_m2": 0.5461, "perfect_crystal's_ballistic_conductance_per_fOhm_m2": 1.04, "percent_of_channels_reflected": 47.6, "program's_estimate_of_the_k_sum's_error_in_the_conductance_percent": 0.6}}, "clean_boundary's_specific_resistance_fOhm_m2": {"r²SCAN": 0.739, "PBEsol": 0.709, "LAK": 0.79}, "added_resistance_fOhm_m2": {"r²SCAN": 0.103, "PBEsol": 0.109, "LAK": 0.082}, "added_as_percent_of_the_clean": {"r²SCAN": 14, "PBEsol": 15, "LAK": 10}, "agreement": "All 3 methods with a value have it raise the resistance, by 10% to 15%.", "in_r²SCAN": {"guest's_neighbours_within_1.25_times_its_shortest_bonds_A": {"Ni": [1.97, 2.01, 2.06], "Al": [2.16, 2.22, 2.24, 2.26, 2.38]}, "widening_over_the_clean_boundary_A": 0.07, "grains'_slide_from_the_start_A": 0.14, "largest_change_in_a_distance_under_3.5_A_from_the_start_A": 0.14, "guest's_Bader_charge_e": -2.17}, "notes_on_the_results": {"doubts": ["In r²SCAN and PBEsol and LAK this cell or the clean one lacks the second, refined self-consistent run, so their difference is less sure."]}}], "the_boundary": {"about": "In r²SCAN, for the clean boundary in the periodic bicrystal. A bond joins unlike atoms within 3.1 Å. An atom is disturbed if its neighbours lie, as a root mean square, over a tenth of the shortest bond from their places in either grain.", "lattice_constants_A": [2.864, 2.864, 2.864], "energy_J_m2": 1.101, "excess_volume_A3_per_A2": 0.23, "repeat's_area_A2": 30.7, "the_boundary's_plane_is": "no mirror or glide plane", "disturbed_atoms_per_nm2": 52.1, "net_bonds_missing_per_nm2": 16.3, "shortest_distances_A": {"bicrystal": {"Al–Al": 2.64, "Al–Ni": 2.34, "Ni–Ni": 2.56}, "bulk": {"Al–Al": 2.86, "Al–Ni": 2.48, "Ni–Ni": 2.86}}}, "structure_at_3.26_guests_per_nm2": {"guest's_place_among_the_atoms_between_counted_from_0": 26, "repeat_in_the_plane_A": [[4.9602, 0.0, 0.0], [1.6534, 6.1864, 0.0]], "lower_crystal": {"fills_the_heights_below_A": 3.183, "vectors_A": [[-4.9602, 0.0, 0.0], [-1.6534, -6.1864, 0.0], [1.6534, 2.2094, 0.7654]], "atoms_A": [["Ni", 4.862, 4.341, 6.628], ["Al", 5.689, 4.783, 8.924]]}, "atoms_between_A": [["Al", 2.38, 1.69, 3.567], ["Ni", 4.86, 1.692, 3.565], ["Al", 4.043, 3.903, 4.339], ["Ni", 1.57, 3.895, 4.335], ["Al", 5.679, 6.107, 5.092], ["Ni", 3.194, 6.108, 5.089], ["Al", 0.72, 2.135, 5.864], ["Ni", 3.199, 2.149, 5.858], ["Ni", 4.877, 4.341, 6.652], ["Al", 2.391, 4.354, 6.657], ["Al", 2.343, 0.355, 7.362], ["Ni", 4.801, 0.362, 7.376], ["Al", 4.03, 2.588, 8.152], ["Ni", 1.548, 2.595, 8.161], ["Al", 5.736, 4.797, 8.985], ["Ni", 3.28, 4.785, 9.038], ["Ni", 3.12, 0.801, 9.602], ["Al", 0.68, 0.772, 9.598], ["Ni", 4.918, 3.02, 10.451], ["Al", 2.448, 3.038, 10.451], ["Ni", 1.804, 5.176, 11.423], ["Al", 4.197, 5.167, 11.469], ["Ni", 1.571, 1.256, 11.723], ["Al", 4.064, 1.174, 11.746], ["Al", 5.763, 3.284, 12.763], ["Ni", 3.277, 3.175, 12.826], ["C", 5.703, 5.646, 13.061], ["Al", 2.517, 0.905, 13.865], ["Ni", 5.015, 1.079, 13.885], ["Al", 2.334, 4.896, 14.417], ["Ni", 4.75, 4.695, 14.498], ["Ni", 3.322, 2.689, 15.373], ["Al", 0.83, 2.683, 15.45], ["Ni", 1.589, 0.424, 16.034], ["Al", 4.074, 0.454, 16.126], ["Ni", 1.63, 4.462, 16.839], ["Al", 4.094, 4.452, 16.883], ["Al", 2.439, 2.226, 17.636], ["Ni", 4.908, 2.238, 17.68], ["Ni", 3.254, 0.024, 18.411], ["Al", 0.784, 0.024, 18.395], ["Ni", 3.268, 4.002, 19.173], ["Al", 5.754, 4.01, 19.166], ["Ni", 1.604, 1.795, 19.928], ["Al", 4.087, 1.786, 19.947], ["Al", 4.096, 5.768, 20.704], ["Ni", 1.621, 5.763, 20.708], ["Al", 2.444, 3.554, 21.468], ["Ni", 4.927, 3.554, 21.47], ["Al", 0.793, 1.346, 22.234], ["Ni", 3.274, 1.347, 22.24], ["Al", 5.751, 5.323, 23.001], ["Ni", 3.271, 5.322, 22.994]], "upper_crystal": {"fills_the_heights_above_A": 23.384, "vectors_A": [[4.9602, 0.0, 0.0], [1.6534, 6.1864, 0.0], [-1.6534, -2.2094, 0.7654]], "atoms_A": [["Ni", 1.617, 1.789, 19.939], ["Al", 0.79, 1.347, 22.236]]}}, "run_times": ["r²SCAN relaxation between two leads, in our DFT code (88 atoms): 15 s on one H200.", "r²SCAN relaxation of a bicrystal and its third vector, in our DFT code, 2 runs (204 to 205 atoms): 167 to 212 s each on 32 vCPUs (AMD EPYC 9755, Intel Xeon).", "r²SCAN relaxation between two leads, in our DFT code, 2 runs (89 to 265 atoms): 73 to 579 s each on 32 vCPUs (AMD EPYC, Intel Xeon).", "r²SCAN transmission in our DFT code (397 atoms): 376 s on one H100.", "PBEsol transmission in our DFT code (397 atoms): 243 s on one H100.", "LAK transmission in our DFT code (397 atoms): 793 s on one H100.", "r²SCAN transmission in our DFT code, 2 runs (132 to 133 atoms): 1,482 to 1,611 s each on 32 vCPUs (AMD EPYC 9755, Intel Xeon).", "PBEsol transmission in our DFT code, 2 runs (132 to 133 atoms): 1,207 to 1,237 s each on 32 vCPUs (AMD EPYC 9755, Intel Xeon).", "LAK transmission in our DFT code, 2 runs (132 to 133 atoms): 3,002 to 3,815 s each on 32 vCPUs (AMD EPYC 9755, Intel Xeon).", "r²SCAN relaxation of a bicrystal and its third vector, in our DFT code, 2 runs (68 to 69 atoms): 114 to 216 s each on 16 vCPUs (Intel Xeon)."]}